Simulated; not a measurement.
{"formula": "Mg2SeS", "space_group": "I-42d", "property": "second-order optical susceptibility", "method": {"name": "r²SCAN perturbation theory to third order, for the electrons at low frequency with the ions held", "program": "The DFT code, with our own scripts for the figures over directions", "known_error": "In our tests on 17 crystals with gaps over 1.5 eV in r²SCAN, a main entry was typically 15% from the one measured with infrared light and at worst 3 times it, in NaNO₂, and small entries were far rougher."}, "notes": ["The response has local fields but no excitons, and keeps r²SCAN's own gap, which is about 3.6 eV on its k-mesh, though a mesh can miss the band edges.", "d is half of χ⁽²⁾, in Voigt's notation with x, y and z along a, b and c. Symmetry, and Kleinman's at low frequency, gives the entries that aren't listed, and all change sign in the inverted crystal.", "A powder's d is Kurtz and Perry's root mean square over orientations, which ignores phase matching. The largest d is a size, without its sign.", "Miller's ratio is the powder's d over the cube of the mean linear susceptibility.", "A direction in square brackets is a lattice vector's.", "The remaining notes are on the crystal's structure and ground state.", "The gap in r²SCAN is typically 20 to 30% too narrow, by our tests."], "structure": {"cell": {"a": 5.806, "c": 11.587}, "sites": [["Mg", "8d", 0.266, 0.25, 0.125], ["Se", "4a", 0, 0, 0], ["S", "4b", 0, 0, 0.5]], "relaxed_in": "r²SCAN", "starting_structure": "a calculated one from the Alexandria database"}, "values": {"powder_d_pm_per_V": 1.93, "largest_d_with_pump_and_harmonic_polarised_alike_pm_per_V": 2.64, "light_polarised_for_that_d": "along [221]", "d_pm_per_V": {"d14": -2.29}, "refractive_indices_for_light_polarised": {"across c": 2.003, "along c": 2.005}, "miller_ratio_pm_per_V": 0.07}, "ground_state": {"method": "r²SCAN", "program": "dft", "energy_above_hull_meV_per_atom": 22, "magnetic_order": "none"}, "run_times": {"this_property": ["r²SCAN DFPT Raman tensors and χ⁽²⁾ with their ground state (8 atoms, 3×3×3 k-mesh, 5×5×5 k-mesh for the density and further k-points of its own for the field's response): 2.5 min on 16 vCPUs (Intel Xeon)."]}}